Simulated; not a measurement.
{"formula": "HoCuS2", "space_group": "Pnma", "property": "large polarons", "method": {"name": "r²SCAN, by Fröhlich's model and Feynman's solution of it, from the band masses, the Born charges and the vibrations at Γ", "program": "our DFT code", "known_error": "In our tests on six simple semiconductors and halides, the electrons' coupling lay within 20% of the value that follows from measurements in five (listed by Devreese, arXiv:cond-mat/0004497) and was half of it in CuCl (whose measured phonon we took from memory), and holes, edges of d or f bands and compounds of Pb, Bi or Po weren't tested; none of those tests used our PAW files with 4f in the core."}, "notes": ["With 4f held in the core, the band edges are those of the other electrons, and the real crystal may have a 4f level between them.", "Masses are in electron masses, at the polar phonons' energy from each band edge, and α is the Fröhlich coupling. The model leaves out short-range forces, which can trap a carrier whatever its α.", "Here k is in the reciprocal vectors of the cell that is given.", "The remaining notes are on the crystal's structure and ground state.", "Ho is calculated as trivalent, with its 4f electrons held in the core, so their moment and levels are left out. Its PAW file is pslibrary's, regenerated with an added f projector that was set by agreement with VASP.", "r²SCAN puts Cu's and Ag's filled d levels too high, so such a compound's gap is typically 0.6 to 1.1 eV too narrow, and can close."], "values": {"electron_frohlich_coupling": null, "electron_polaron_binding_meV": null, "electron_polaron_mass_m_e": null, "hole_frohlich_coupling": 1.41, "hole_polaron_binding_meV": 47, "hole_polaron_mass_m_e": 1.2, "mean_longitudinal_polar_phonon_meV": 33}, "structure": {"cell": {"a": 13.345, "b": 3.925, "c": 6.225}, "sites": [["Ho", "4c", 0.1342, 0.25, 0.0009], ["Cu", "4c", 0.4562, 0.25, 0.1225], ["S", "4c", 0.2965, 0.25, 0.258], ["S", "4c", 0.4606, 0.25, 0.7452]], "relaxed_in": "r²SCAN", "starting_structure": "a measured one from the Crystallography Open Database"}, "ground_state": {"method": "r²SCAN", "program": "our DFT code", "energy_above_hull_meV_per_atom": 0, "magnetic_order_without_4f_moments": "none"}, "notes_on_the_results": {"notes": ["ε∞ is 7.16 and ε₀ is 14.6, and 1/ε∞ − 1/ε₀, as a mean over directions, is 0.0711. The longitudinal polar modes that screen most lie between 29 and 45 meV.", "Electrons, at a point near k = (0, 0, 0.3): the conductivity mass is 0.76, and α uses ⟨√m⟩² = 0.96. Summed over the polar modes, α is 1.44, and with a mean phonon of 33 meV the length √(ħ/2mω) is 11.0 Å. The polaron is bound by 48.1 meV, and its mass is 1.1. With the band's anisotropy, the coupling adds to the polaron's mass, to first order, as α = 1.91 would in a round band. By direction and band, the masses run from about 0.32 to 2.6 or more, so one mass stands for them only roughly. None of these numbers for the electrons counts as a value, since in r²SCAN another valley at the zone-boundary point k = (0.5, 0, 0.5), or a flat stretch of the band, lies within 0.05 eV of their edge, and the model leaves that out.", "Holes, at Γ: the conductivity mass is 0.91, and α uses ⟨√m⟩² = 0.92. Summed over the polar modes, α is 1.41, and with a mean phonon of 33 meV the length √(ħ/2mω) is 11.2 Å. The polaron is bound by 47.1 meV, and its mass is 1.2. With the band's anisotropy, the coupling adds to the polaron's mass, to first order, as α = 1.63 would in a round band. By direction and band, the masses run from about 0.38 to 1.6 or more, so one mass stands for them only roughly.", "Each band within 0.12 eV of an edge is calculated out to 0.4 Å⁻¹ from it, and interpolated smoothly between the calculated directions. The conductivity mass is from the carriers' mean squared speed in those bands, by Boltzmann's weights. Their kT is set to two fifths of the phonons' energy, so that a parabolic band's current would be carried at that energy.", "For the coupling and the range of masses, a band is taken as a parabola in each direction, which understates α and the polaron's mass where it flattens further out. Where it doesn't reach the phonons' energy, the parabola is fitted where it comes nearest to that, and is rough. In the coupling, a split-off band counts by its Boltzmann factor at 300 K, or is left out if it's over 0.04 eV away and flat in some direction. A polaron's mass is the conductivity mass times the factor that Feynman's whole solution gives for the ellipsoid that best fits its band."]}, "run_times": {"this_property": ["Our DFT code, r²SCAN DFPT Γ-point phonons, permittivity and Born charges with their ground state (16 atoms, 48 k-points, 384-point k-mesh for the field's response in a reduced basis): 8.2 min on 16 vCPUs (AMD EPYC).", "Our DFT code, r²SCAN single point with band energies, 2 runs (16 atoms, 30 k-points): 9 s (bands at 56 k-points) and 13 s (bands at 105 k-points) on 16 vCPUs (AMD EPYC).", "Our DFT code, r²SCAN single point with band energies, 3 runs (16 atoms, 30 k-points): from 11 s (bands at 4 k-points) to 14 s (bands at 9 k-points) on 4 vCPUs, summing to 38 s.", "Together these used 2.3 vCPU-hours."]}}